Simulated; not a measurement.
{"formula": "LiYbCu2P2", "space_group": "P-3m1", "property": "electric field gradients and quadrupole couplings", "method": {"name": "r²SCAN", "program": "dft", "known_error": "In our tests on 74 crystals, none a known magnet or with a U, 83 quadrupole couplings lay typically 10% from the measured ones, but small ones can be far off, and in four salts with nearly degenerate d orbitals Fe's Mössbauer splittings were mostly 1.6 to 3 times too large."}, "notes": ["The gradients are for atoms at rest. Vzz is the tensor's principal value of largest size. A coupling is the size of eQVzz/h, for the isotope's tabulated quadrupole moment Q (Stone, IAEA, INDC(NDS)-0833, 2021).", "Spin–orbit coupling is left out, which can move the gradients at and beside Yb. In our tests it moved some heavy elements' by next to nothing, and Bi's in Bi₂Se₃ by over half.", "The gradients are those of the magnetic state, whose order, uneven filling of the orbitals or slight distortion can give a site a gradient or an asymmetry that the structure's symmetry forbids. Where it makes a site's atoms differ, the largest is given. An NQR line leaves out the hyperfine field of that order, which would split it.", "The remaining notes are on the crystal's structure and ground state.", "r²SCAN binds trivalent Yb too weakly, by about 0.6 eV for each Yb atom beyond its usual error, and divalent YbCl₂ by 0.4, in our tests against measurement. It also puts Yb's filled 4f levels too high, which narrows the gap of a compound of divalent Yb or closes it."], "caution": "Some of these results are doubtful; see the notes after them.", "values": {"sites": {"Li": {"Vzz_1e21_V_per_m2": 0.02}, "Yb": {"Vzz_1e21_V_per_m2": null}, "Cu": {"Vzz_1e21_V_per_m2": 2.96, "asymmetry": 0.0, "Vzz_axis": "along c", "isotope": "63Cu", "quadrupole_coupling_size_MHz": 15.8, "highest_NQR_line_MHz": 7.89}, "P": {"Vzz_1e21_V_per_m2": 0.48, "asymmetry": 0.01}}}, "structure": {"cell": {"a": 3.955, "c": 6.537}, "sites": [["Li", "1a", 0, 0, 0], ["Yb", "1b", 0, 0, 0.5], ["Cu", "2d", "1/3", "2/3", 0.1642], ["P", "2d", "1/3", "2/3", 0.7641]], "relaxed_in": "r²SCAN", "starting_structure": "a calculated one from the Materials Project"}, "ground_state": {"method": "r²SCAN", "program": "dft", "energy_above_hull_meV_per_atom": 0, "magnetic_order": "antiferromagnetic"}, "notes_on_the_results": {"notes": ["In 10²¹ V/m², Vzz comes out as −2.08 (asymmetry 0.23) at Yb. That isn't given as a value, since the f shell may be partly filled, and this calculation can't be relied on for which of its orbitals are filled.", "By Löwdin's projections, Cu's d orbitals hold 9.73 electrons, and dxy + dx²−y² − (dxz + dyz)/2 − dz² is −0.03, with z along the axis of Vzz. These counts move charge from anions to cations, so they compare only between sites with like neighbours, and to about 0.03 electron. A positive imbalance makes Vzz more positive, but uneven p orbitals, which aren't counted, often outweigh it.", "At Li and P, a coarser mesh of k-points may change the gradient by up to a quarter, or by 0.04 × 10²¹ V/m² where it is small.", "At Li the asymmetry comes out as 0.01, and 7Li's coupling and highest NQR line as 0.023 and 0.011 MHz. Only Vzz is given as a value, and it shows only that the gradient is near zero, since in a metal so small a one may be mostly the k-mesh's noise.", "The remaining notes are on the crystal's structure and ground state.", "DFT often gives a metal weak moments that the real one lacks, so this one's may not be real.", "Spin–orbit coupling takes the ground state's density of states at the Fermi level from 0.69 to 0.98 per eV per atom. So large a change may come from a sharp peak, and is then unreliable.", "Spin–orbit coupling takes the ground state's largest spin moment from 0.38 to 0.23 μB."]}, "run_times": {"this_property": ["r²SCAN single point with electric field gradients, 2 runs (12 atoms, spin-polarised): 39 s (504 k-points) and 74 s (1,078 k-points) on 16 vCPUs (AMD EPYC).", "r²SCAN single point (12 atoms, 768 k-points, spin-polarised): 73 s on 16 vCPUs (AMD EPYC).", "Together these used 50 vCPU-minutes."]}}